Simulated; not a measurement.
{"formula": "Pt4Au2Si7", "space_group": "C2/m", "property": "relaxed structure and formation energy", "method": {"name": "r²SCAN", "program": "dft", "known_error": "On alloys and other crystals with few anions or none in our tests, it missed measured formation enthalpies by 0.05 eV per atom and volumes by 1.5% on average. Its competing phases and elements may have used any of our builds. Put on one zero, their energies agreed within 0.13 meV per atom in nine of ten, but about one magnetic run in fifty ended in another state."}, "notes": ["A learned potential took the relaxation's first steps, and DFT finished it. No distortion of lower symmetry was looked for, except any that an order of spins or orbitals brings, so the crystal may be unstable against one.", "The values with spin–orbit coupling rest on a further run, with no atom moved. All the others leave it out.", "The hull is built from a list of measured and predicted phases of these elements, in the same method. Most of those were relaxed by a learned potential and then loosely by DFT, which in a few left the potential's cell as it was.", "In our tests the cohesive energies of 22 transition metals missed by 0.4 eV per atom on average, and a compound carries its elements' errors in proportion.", "The states at the Fermi level are averaged over about 0.1 eV.", "A label such as Pt1 counts that element's sites, in the structure's order.", "The formation energy is relative to fcc Pt, fcc Au and diamond Si.", "Our list of phases has no other structure of this formula, so none was compared."], "values": {"formation_energy_eV_per_atom": -0.398, "energy_above_hull_meV_per_atom": 30, "cohesive_energy_eV_per_atom": 5.19, "band_gap_eV": 0.0, "states_at_fermi_level_per_eV_per_atom": 0.16, "unenhanced_sommerfeld_coefficient_mJ_per_K2_per_mol_of_atoms": 0.38, "density_g_per_cm3": 10.61, "volume_Å3_per_atom": 16.5, "magnetic_order": "none", "formation_energy_with_spin_orbit_eV_per_atom": -0.396, "band_gap_with_spin_orbit_eV": 0.0, "states_at_fermi_level_with_spin_orbit_per_eV_per_atom": 0.17, "dimensions_of_bonding": 3, "is_polar": false, "nearest_neighbours_Å": {"Pt–Si": 2.41, "Au–Si": 2.47}, "neighbours": {"Pt1": "7 Si at 2.41 to 2.50 Å and 1 Au at 2.79 Å", "Pt2": "6 Si at 2.43 to 2.51 Å, 2 Au at 2.91 and 2.94 Å and 1 Pt at 2.93 Å", "Au": "6 Si (3 at 2.47 to 2.71 and 3 at 3.20 to 3.22 Å), 3 Pt (1 at 2.79, 1 at 2.91 and 1 at 2.94 Å) and 2 Au at 2.97 Å", "Si1": "4 Pt at 2.47 Å and 2 Si at 2.87 Å", "Si2": "4 Pt (1 at 2.41, 2 at 2.44 and 1 at 2.46 Å) and 6 Si (3 at 2.83, 1 at 2.87 and 2 at 2.92 Å)", "Si3": "4 Pt (1 at 2.43, 1 at 2.45 and 2 at 2.47 Å), 5 Si (2 at 2.83, 2 at 2.93 and 1 at 2.97 Å) and 1 Au at 3.20 Å", "Si4": "3 Au (1 at 2.47 and 2 at 2.71 Å), 3 Pt (2 at 2.50 and 1 at 2.51 Å) and 3 Si (2 at 2.92 and 1 at 2.97 Å)"}, "lowest_mixture_of_other_formulas": [{"formula": "PtSi", "space_group": "Pnma", "share_of_atoms": 0.615, "formation_energy_eV_per_atom": -0.69, "structure_is_from": "the Materials Project"}, {"formula": "Au4Si", "space_group": "I-42m", "share_of_atoms": 0.192, "formation_energy_eV_per_atom": -0.019, "structure_is_from": "OQMD"}, {"formula": "Si", "share_of_atoms": 0.192}], "energy_above_that_mixture_meV_per_atom": 30}, "structure": {"cell": {"a": 13.431, "b": 3.979, "c": 8.566, "beta": 110.4}, "sites": [["Pt", "4i", 0.1575, 0, 0.5951], ["Pt", "4i", 0.4892, 0, 0.8235], ["Au", "4i", 0.3002, 0, 0.9224], ["Si", "2a", 0, 0, 0], ["Si", "4i", 0.0067, 0, 0.3387], ["Si", "4i", 0.3338, 0, 0.5702], ["Si", "4i", 0.3374, 0, 0.2259]], "relaxed_in": "r²SCAN", "before_relaxation": {"source": "a guess, made by putting other elements into another crystal's structure, and relaxing or resizing it with learned potentials", "space_group": "C2/m", "cell": {"a": 13.51, "b": 3.981, "c": 8.515, "beta": 110.38}, "sites": [["Pt", "4i", 0.1571, 0, 0.5949], ["Pt", "4i", 0.4904, 0, 0.8243], ["Au", "4i", 0.3005, 0, 0.9201], ["Si", "2a", 0, 0, 0], ["Si", "4i", 0.0063, 0, 0.3383], ["Si", "4i", 0.3336, 0, 0.5721], ["Si", "4i", 0.3374, 0, 0.2257]]}}, "notes_on_the_results": {"notes": ["The relaxed crystal is itself among the listed phases, one built by analogy with a form of Ni₄Au₂Si₇.", "No lower state came from starting with parallel spins."]}, "run_times": {"relaxation_and_ground_state": ["The learned potential PET-MAD, first guess at the structure, which DFT may not use (13 atoms): 12 s on 4 vCPUs (AMD EPYC).", "r²SCAN single point, 2 runs (13 atoms): 12 s (144 k-points, light settings) and 15 s (60 k-points, spin-polarised) on 4 vCPUs (AMD EPYC).", "r²SCAN single point, 3 runs (13 atoms): from 7 s to 10 s (both of those: 144 k-points, spin-polarised, light settings) on 16 vCPUs (AMD EPYC), summing to 24 s.", "r²SCAN relaxation (13 atoms, 200 k-points, 6 steps): 14 s on 16 vCPUs (AMD EPYC).", "r²SCAN single point with band energies (13 atoms, 225 k-points, bands at 282 k-points): 17 s on 16 vCPUs (AMD EPYC).", "r²SCAN single point with density of states (13 atoms, 108 k-points, 864-point k-mesh for the density of states): 11 s on 16 vCPUs (AMD EPYC).", "r²SCAN+SOC single point with density of states (13 atoms, 108 k-points, 864-point k-mesh for the density of states): 35 s on 16 vCPUs (AMD EPYC).", "Together these used 30 vCPU-minutes."]}}